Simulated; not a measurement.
{"formula": "Mo3Si", "space_group": "Pm-3n", "property": "the elastic constants, and the bulk, shear and Young's moduli", "method": {"name": "small strains, starting from the crystal as relaxed in optB88-vdW", "program": "VASP 6.6.1", "run_in": "optB88-vdW", "as_run": ["VASP strained the relaxed crystal, in optB88-vdW."], "in_general": "The cell is strained slightly along each independent direction, its atoms are relaxed, and the elastic constants are read from the stresses, in the ground state's own method and magnetic order. The moduli are Hill's means for a dense polycrystal at 0 K. They say how a perfect crystal gives at first, and nothing of when it yields or breaks. Our DFT code, VASP or ABINIT gives the forces and stresses, and our own scripts fit the constants to them. Outside our DFT code they also relax the atoms, and they correct VASP's stress for its cutoff."}, "notes": ["VASP strained the relaxed crystal, in optB88-vdW."], "values": {"bulk_modulus_in_GPa": 246, "shear_modulus_in_GPa": 122, "Young's_modulus_in_GPa": 314}, "structure": {"cell": {"a": 4.913}, "sites": [["Mo", "6c", 0.25, 0, 0.5], ["Si", "2a", 0, 0, 0]], "relaxed_in": "optB88-vdW", "starting_structure": "a measured one from the Crystallography Open Database"}, "notes_on_the_results": {"notes": ["Elastic constants in GPa (atoms relaxed under strains of about 2%): C₁₁ = 456, C₁₂ = 142, C₄₄ = 103.", "A polycrystal, by Hill's mean: bulk modulus 246 GPa, shear modulus 122 GPa, Young's modulus 314 GPa, Poisson's ratio 0.29."]}, "run_times": {"this_calculation": ["The learned potential PET-OMat, finite-difference Hessian to precondition DFT's relaxation, 2 runs (8 atoms): 10 to 11 s each on 4 vCPUs (AMD EPYC).", "VASP, optB88-vdW relaxation in a fixed cell for the elastic constants, 2 runs (8 atoms, 14×14×14 k-mesh, 3 steps): 10 to 12 min each on 16 vCPUs.", "Together these used 6.1 vCPU-hours."]}}